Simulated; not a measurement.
{"formula": "HfTi3Sb2", "space_group": "I4mm", "property": "Bader charges", "method": {"name": "r²SCAN, with Bader's analysis of the density", "program": "our DFT code", "known_error": "In our tests on over 100 crystals, our DFT code's and VASP's mean charges of an element differed by 0.01 e in the median, and by about 0.3 e at most, in perchlorates, where our DFT code's match a calculation with all the electrons."}, "notes": ["Sites are numbered by element in the order of the structure's list, and are given only where an element's atoms differ by 0.05 e or more.", "A Bader charge is not an oxidation state: in a salt it's usually smaller, and in an alloy it also counts how the atoms share the space.", "Our own script averages the atoms' charges, and gives any maximum of the density on a bond between two like atoms of a non-metal or metalloid to those atoms.", "Electrons between the atoms, as in an electride, count as an atom's unless the density has a maximum there.", "The values leave out spin–orbit coupling."], "structure": {"cell": {"a": 3.941, "c": 15.1}, "sites": [["Hf", "2a", 0, 0, 0], ["Ti", "2a", 0, 0, 0.3513], ["Ti", "4b", 0, 0.5, 0.1774], ["Sb", "2a", 0, 0, 0.5414], ["Sb", "2a", 0, 0, 0.8116]], "relaxed_in": "r²SCAN", "starting_structure": "a calculated one, made by putting other elements into a structure from the Materials Project or the Crystallography Open Database and relaxing it with the learned potential PET-OMat"}, "values": {"mean_charges_e": {"Hf": 1.18, "Ti": 0.86, "Sb": -1.88}, "charges_of_unlike_sites_e": {"Ti1": 1.1, "Ti2": 0.74, "Sb1": -1.91, "Sb2": -1.86}, "mean_basin_volumes_Å3": {"Hf": 17.1, "Ti": 13.4, "Sb": 29.9}}, "ground_state": {"method": "r²SCAN", "program": "our DFT code", "energy_above_hull_meV_per_atom": 22, "magnetic_order": "none"}, "run_times": {"this_property": ["Our DFT code, r²SCAN single point with Bader charges (6 atoms, 784 k-points): 38 s on 4 vCPUs (AMD EPYC)."]}}